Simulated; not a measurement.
{"formula": "CuZn2F6", "space_group": "P2_1/c", "property": "magnetic ground state among collinear orders", "method": {"name": "r²SCAN", "program": "dft", "known_error": "On insulators without a U in our tests, it told rightly whether a magnet has a net moment or is an antiferromagnet in 124 of 135, missed measured ordered moments by 0.4 μB on average, and gave an order to 9 of 22 that really have none. Its competing phases and elements may have used any of our builds. Put on one zero, their energies agreed within 0.13 meV per atom in nine of ten, but about one magnetic run in fifty ended in another state."}, "notes": ["The moments are spins alone, and a site's is that within a sphere whose radius is about 0.4 of its atom's shortest bond.", "A label such as F1 counts that element's sites, in the structure's order."], "caution": "Some of these results are doubtful; see the notes after them.", "values": {"magnetic_order": "ferromagnetic", "kind_of_order_is_decided_in_this_method": false, "net_moment_μB_per_formula_unit": 1.0, "magnetisation_T": 0.11, "site_moments_μB": {"Cu": 0.77, "F1": 0.04, "F2": 0.06}, "list_of_orders": [{"order": "parallel spins", "energy_meV_per_magnetic_atom": 0}, {"order": "spins opposed in none of the Cu–Cu pairs at 4.75 Å, all at 5.21 Å and none at 5.55 Å", "energy_meV_per_magnetic_atom": 0.1}, {"order": "spins opposed in all of the Cu–Cu pairs at 4.75 Å, none at 5.21 Å and half at 5.55 Å", "energy_meV_per_magnetic_atom": 0.1}, {"order": "spins opposed in none of the Cu–Cu pairs at 4.75 Å, none at 5.21 Å and half at 5.55 Å", "energy_meV_per_magnetic_atom": 0.1}]}, "structure": {"cell": {"a": 5.208, "b": 4.753, "c": 10.024, "beta": 118.42}, "sites": [["Cu", "2a", 0, 0, 0], ["Zn", "4e", 0.3185, 0.0273, 0.8117], ["F", "4e", 0.0019, 0.2094, 0.1712], ["F", "4e", 0.3229, 0.1893, 0.0042], ["F", "4e", 0.3514, 0.733, 0.1705]], "relaxed_in": "r²SCAN", "starting_structure": "a calculated one from the Alexandria database"}, "ground_state": {"method": "r²SCAN", "program": "dft", "energy_above_hull_meV_per_atom": 43}, "notes_on_the_results": {"notes": ["By their coarse meshes of k-points, the list's energies can be several meV off.", "The lowest orders that were compared lie within 1 meV per magnetic atom of each other, so in this method the crystal would order only below about 10 K, if at all, unless other pairs of spins couple more strongly.", "Another structure of this formula, one from Alexandria in space group P4_2/mnm, lies 23 meV per atom below the crystal.", "The magnetic order is undecided, since the lowest states are too close to rank with confidence. One of them has opposed spins and no net moment, and the values are for another.", "This is the lowest state found from nine collinear starts. The list's distances and energies, per Cu, are from rougher runs with fewer k-points, on the structure relaxed from parallel spins. The list leaves out further states, from +0.1 up.", "Without a U, the gap in r²SCAN of a compound with moments on an open d shell can be several times too narrow."]}}